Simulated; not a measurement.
{"formula": "NaSrInBr4", "space_group": "Imma", "property": "Bader charges", "method": {"name": "r²SCAN+rVV10, with Bader's analysis of the density", "program": "our DFT code", "known_error": "In our tests on over 100 crystals, our DFT code's and VASP's mean charges of an element differed by 0.01 e in the median, and by about 0.3 e at most, in perchlorates, where our DFT code's match a calculation with all the electrons."}, "notes": ["A Bader charge is not an oxidation state: in a salt it's usually smaller, and in an alloy it also counts how the atoms share the space.", "Our own script averages the atoms' charges, and gives any maximum of the density on a bond between two like atoms of a non-metal or metalloid to those atoms.", "The remaining notes are on the crystal's structure and ground state.", "The gap of a halide in r²SCAN+rVV10 is typically 25 to 35% too narrow, by our tests."], "caution": "The crystal's structure or ground state is in some doubt; see the notes after the results.", "structure": {"cell": {"a": 8.52, "b": 10.059, "c": 11.285}, "sites": [["Na", "4c", 0.25, 0.25, 0.25], ["Sr", "4a", 0, 0, 0], ["In", "4e", 0, 0.25, 0.6923], ["Br", "8h", 0, 0.056, 0.2617], ["Br", "8i", 0.2202, 0.25, -0.0155]], "relaxed_in": "r²SCAN+rVV10", "starting_structure": "a calculated one from the Alexandria database"}, "values": {"mean_charges_e": {"Na": 0.87, "Sr": 1.61, "In": 0.72, "Br": -0.8}, "mean_basin_volumes_Å3": {"Na": 9.4, "Sr": 20.6, "In": 32.6, "Br": 43.5}}, "ground_state": {"method": "r²SCAN+rVV10", "program": "our DFT code", "energy_above_hull_meV_per_atom": 90, "magnetic_order": "none"}, "notes_on_the_results": {"notes": ["The basins leave out 2% of the cell, where the density is under 0.001 electrons per bohr³.", "The remaining notes are on the crystal's structure and ground state.", "The crystal's relaxation moved far from the starting structure."]}, "run_times": {"this_property": ["Our DFT code, r²SCAN+rVV10 single point with Bader charges (14 atoms, 96 k-points): 14 s on 16 vCPUs (Intel Xeon)."]}}